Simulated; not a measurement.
{"formula": "CaScGa2", "space_group": "P4/mmm", "property": "Bader charges", "method": {"name": "r²SCAN, with Bader's analysis of the density", "program": "our DFT code", "known_error": "In our tests on over 100 crystals, our DFT code's and VASP's mean charges of an element differed by 0.01 e in the median, and by about 0.3 e at most, in perchlorates, where our DFT code's match a calculation with all the electrons."}, "notes": ["A Bader charge is not an oxidation state: in a salt it's usually smaller, and in an alloy it also counts how the atoms share the space.", "Our own script averages the atoms' charges, and gives any maximum of the density on a bond between two like atoms of a non-metal or metalloid to those atoms.", "Electrons between the atoms, as in an electride, count as an atom's unless the density has a maximum there."], "values": {"mean_charges_e": {"Ca": 1.29, "Sc": 1.41, "Ga": -1.35}, "mean_basin_volumes_Å3": {"Ca": 14.6, "Sc": 12.5, "Ga": 29.0}}, "structure": {"cell": {"a": 3.497, "c": 6.952}, "sites": [["Ca", "1a", 0, 0, 0], ["Sc", "1b", 0, 0, 0.5], ["Ga", "2h", 0.5, 0.5, 0.283]], "relaxed_in": "r²SCAN", "starting_structure": "a calculated one from the Alexandria database"}, "ground_state": {"method": "r²SCAN", "program": "our DFT code", "energy_above_hull_meV_per_atom": 52, "magnetic_order": "none"}, "run_times": {"this_property": ["Our DFT code, r²SCAN single point with Bader charges (4 atoms, 2,560 k-points): 17 s on 4 vCPUs (AMD EPYC)."]}}